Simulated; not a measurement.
{"formula": "NaBH4", "space_group": "P4_2/nmc", "property": "phonon spectrum", "method": {"name": "harmonic phonons by finite displacements in r²SCAN", "program": "The DFT code for the forces and phonopy 4.13 for the interpolation, with our own scripts for the force constants and sums", "known_error": "In our tests of r²SCAN on insulators without moments, the highest optical frequency at Γ, without any longitudinal shift, was typically 1.3% from the measured one (91 crystals) and the entropy at 298 K 1.2% (62), with nine in ten within about 6 and 4%, but one soft polar mode was 30% too low."}, "notes": ["The force constants are from frozen waves at 10 distinct wavevectors, on a superlattice that is at least 16 Å across.", "The LO–TO splitting is from Born charges and ε∞ found by perturbation theory with r²SCAN.", "The sums over the modes are given whether or not the crystal survives to each temperature, and leave out anharmonicity and thermal expansion.", "An instability between the calculated wavevectors could be missed, as could a weak one to a uniform strain.", "The Debye temperature is that of a Debye spectrum with the same mean frequency, and can lie far from the usual one, which rests on the sound waves.", "The dispersion's lines are in the reciprocal axes of the conventional cell, and run from Γ up to the wave that doubles the primitive cell. A point with * is interpolated, which is least sure for the lowest branches, and can make a real mode imaginary. At ζ = 0 the longitudinal modes have their shift for that direction.", "The remaining notes are on the crystal's structure and ground state.", "The gap in r²SCAN is typically 20 to 30% too narrow, by our tests."], "caution": "The crystal's structure or ground state is in some doubt; see the notes after the results.", "structure": {"origin_choice": 2, "cell": {"a": 4.294, "c": 5.803}, "sites": [["Na", "2a", 0.75, 0.25, 0.75], ["B", "2b", 0.75, 0.25, 0.25], ["H", "8g", 0.25, 0.5175, 0.6295]], "relaxed_in": "r²SCAN", "starting_structure": "a calculated one from the Materials Project"}, "values": {"has_imaginary_modes": false, "highest_frequency_cm-1": 2465, "optical_frequencies_at_gamma_cm-1": [105, 105, 153, 153, 156, 166, 166, 190, 223, 276, 276, 277, 382, 382, 411, 1131, 1131, 1144, 1144, 1157, 1163, 1274, 1289, 1303, 1305, 2389, 2394, 2394, 2394, 2426, 2427, 2427, 2465], "frequencies_at_zone_boundary_cm-1": {"Z": [69, 69, 75, 75, 132, 132, 157, 157, 200, 200, 272, 272, 314, 314, 321, 321, 345, 345, 1137, 1137, 1138, 1138, 1165, 1165, 1282, 1282, 1304, 1304, 2391, 2391, 2394, 2394, 2427, 2427, 2462, 2462], "R": [78, 78, 114, 114, 128, 128, 165, 165, 191, 191, 246, 246, 282, 282, 396, 396, 415, 415, 1136, 1136, 1141, 1141, 1151, 1151, 1283, 1283, 1300, 1300, 2380, 2380, 2410, 2410, 2424, 2424, 2460, 2460], "X": [82, 82, 114, 114, 147, 147, 150, 150, 229, 229, 269, 269, 317, 317, 335, 335, 412, 412, 1136, 1136, 1141, 1141, 1151, 1151, 1283, 1283, 1300, 1300, 2380, 2380, 2410, 2410, 2429, 2429, 2458, 2458], "M": [86, 86, 103, 103, 131, 131, 163, 163, 191, 191, 260, 260, 364, 364, 391, 391, 435, 435, 1136, 1136, 1140, 1140, 1141, 1141, 1283, 1283, 1297, 1297, 2374, 2374, 2408, 2408, 2442, 2442, 2455, 2455], "A": [117, 117, 117, 117, 156, 156, 211, 211, 226, 226, 226, 226, 342, 342, 410, 410, 410, 410, 1138, 1138, 1138, 1138, 1140, 1140, 1284, 1284, 1296, 1296, 2374, 2374, 2410, 2410, 2449, 2449, 2449, 2449]}, "dispersion_cm-1": {"(ζ, 0, 0)": {"ζ = 0": [0, 0, 0, 105, 105, 153, 156, 166, 166, 190, 223, 258, 276, 277, 280, 382, 382, 411, 1131, 1140, 1144, 1144, 1157, 1163, 1274, 1289, 1303, 1305, 2389, 2394, 2394, 2426, 2427, 2427, 2430, 2465], "ζ = 1/4*": [44, 60, 100, 104, 129, 146, 151, 153, 225, 240, 245, 250, 271, 285, 348, 363, 391, 395, 1132, 1140, 1141, 1143, 1155, 1157, 1277, 1288, 1302, 1303, 2385, 2387, 2398, 2423, 2423, 2434, 2444, 2462], "ζ = 1/2": [82, 82, 114, 114, 147, 147, 150, 150, 229, 229, 269, 269, 317, 317, 335, 335, 412, 412, 1136, 1136, 1141, 1141, 1151, 1151, 1283, 1283, 1300, 1300, 2380, 2380, 2410, 2410, 2429, 2429, 2458, 2458]}, "(ζ, ζ, 0)": {"ζ = 0": [0, 0, 0, 105, 105, 153, 156, 166, 166, 190, 223, 258, 276, 277, 280, 382, 382, 411, 1131, 1140, 1144, 1144, 1157, 1163, 1274, 1289, 1303, 1305, 2389, 2394, 2394, 2426, 2427, 2427, 2430, 2465], "ζ = 1/4": [66, 82, 117, 118, 121, 136, 157, 201, 221, 224, 245, 250, 301, 338, 364, 365, 383, 404, 1136, 1138, 1139, 1143, 1149, 1152, 1279, 1287, 1300, 1301, 2381, 2382, 2400, 2413, 2437, 2445, 2446, 2455], "ζ = 1/2": [86, 86, 103, 103, 131, 131, 163, 163, 191, 191, 260, 260, 364, 364, 391, 391, 435, 435, 1136, 1136, 1140, 1140, 1141, 1141, 1283, 1283, 1297, 1297, 2374, 2374, 2408, 2408, 2442, 2442, 2455, 2455]}, "(0, 0, ζ)": {"ζ = 0": [0, 0, 0, 105, 105, 153, 153, 156, 166, 166, 190, 276, 276, 277, 311, 382, 382, 411, 1131, 1131, 1144, 1144, 1163, 1167, 1274, 1289, 1303, 1305, 2389, 2394, 2394, 2394, 2427, 2427, 2458, 2465], "ζ = 1/4*": [40, 40, 91, 96, 96, 145, 145, 167, 184, 184, 235, 269, 289, 289, 298, 369, 369, 387, 1133, 1133, 1142, 1142, 1164, 1166, 1276, 1287, 1303, 1305, 2390, 2393, 2393, 2393, 2428, 2428, 2459, 2465], "ζ = 1/2": [69, 69, 75, 75, 132, 132, 157, 157, 200, 200, 272, 272, 314, 314, 321, 321, 345, 345, 1137, 1137, 1138, 1138, 1165, 1165, 1282, 1282, 1304, 1304, 2391, 2391, 2394, 2394, 2427, 2427, 2462, 2462]}}, "density_of_states": {"bin_width_cm-1": 200, "percent_of_modes": [24, 23, 3, 0, 0, 17, 11, 0, 0, 0, 0, 7, 16]}, "mean_frequency_cm-1": 985, "mean_frequency_by_element_cm-1": {"Na": 129, "B": 558, "H": 1306}, "debye_temperature_of_the_mean_frequency_K": 1890, "widest_gap_cm-1": 1069, "branch_groups": [{"branches": 18, "range_cm-1": [0, 435], "kinetic_energy_percent": {"H": 41, "Na": 33, "B": 25}}, {"branches": 6, "range_cm-1": [1131, 1167], "kinetic_energy_percent": {"H": 85, "B": 15}}, {"branches": 2, "range_cm-1": [1274, 1289], "kinetic_energy_percent": {"H": 100}}, {"branches": 2, "range_cm-1": [1296, 1305], "kinetic_energy_percent": {"H": 100}}, {"branches": 8, "range_cm-1": [2374, 2465], "kinetic_energy_percent": {"H": 93}}], "zero_point_energy_meV_per_atom": 183.2, "vibrational_free_energy_meV_per_atom": {"50 K": 183, "100 K": 182, "200 K": 175, "298 K": 163, "600 K": 103, "1000 K": -15}, "vibrational_entropy_J_per_K_mol_atoms": {"50 K": 1.0, "100 K": 3.9, "200 K": 9.5, "298 K": 13.9, "600 K": 23.6, "1000 K": 32.9}, "isochoric_heat_capacity_J_per_K_mol_atoms": {"50 K": 2.4, "100 K": 6.1, "200 K": 9.9, "298 K": 11.8, "600 K": 16.3, "1000 K": 20.0}, "isochoric_specific_heat_at_298_K_J_per_g_K": 1.88, "mean_on_site_force_constant_N_per_m": {"Na": 26, "B": 502, "H": 143}, "rms_displacement_along_one_axis_at_298_K_Å": {"Na": 0.171, "B": 0.148, "H": 0.224}, "rms_displacement_along_one_axis_at_0_K_Å": {"Na": 0.081, "B": 0.083, "H": 0.162}, "rms_displacement_by_axis_at_298_K_Å": {"Na": {"c": 0.148, "perpendicular to c": 0.182}, "B": {"c": 0.145, "perpendicular to c": 0.149}, "H": {"c": 0.217, "perpendicular to c": 0.227}}}, "measured": ["Measured on NaBH4 (Fm-3m): heat capacity 20.67 cal/(mol K) (298 K).", "Measured on NaBH4 (Fm-3m): heat capacity 20.7 cal/(mol K) (298 K).", "Measured on NaBH4 (Fm-3m): heat capacity 86.8 J/(mol K) (298 K).", "Measured on NaBH4 (Fm-3m): highest zone-centre phonon 2340 cm⁻¹ (powder, 295 K, Raman).", "Measured on NaBH4 (rock salt type, face-centred cubic, Fm-3m): highest zone-centre phonon 2325 cm⁻¹ (powder, Raman spectroscopy).", "Measured on NaBH4 (Fm-3m): standard entropy 101.39 J/(mol K) (single crystal, 298.15 K, low-temperature calorimetry).", "Measured on NaBH4 (Fm-3m): standard entropy 101.3 J/(mol K) (298 K).", "Measured on NaBH4 (cubic, Fm-3m): standard entropy 101.5 J/(mol K) (298 K)."], "ground_state": {"method": "r²SCAN", "program": "dft", "energy_above_hull_meV_per_atom": 0, "magnetic_order": "none"}, "notes_on_the_results": {"notes": ["The optical frequencies at Γ are without the shift of the longitudinal modes, which takes none above the highest.", "The zone's boundary is listed only where a wave doubles the cell. The softest mode there has 61% of its kinetic energy on Na, 29% on B and 10% on H, and moves the atoms mostly perpendicular to c.", "The remaining notes are on the crystal's structure and ground state.", "The crystal's relaxation began in space group P-42_1c with 12 atoms in the primitive cell, and ended within 0.03 Å of the higher symmetry of space group P4_2/nmc."]}, "run_times": {"this_property": ["r²SCAN single point, 9 runs (12 atoms, 128 k-points): 5 to 11 s each on 4 vCPUs (Intel Xeon), summing to 85 s.", "r²SCAN single point, 51 runs: from 4 s (24 atoms, 64 k-points) to 17 s (48 atoms, 32 k-points) on 16 vCPUs, summing to 7.3 min.", "r²SCAN DFPT permittivity and Born charges with their ground state (12 atoms, 96 k-points, further k-points of its own for the field's response): 11 s on 4 vCPUs (Intel Xeon).", "phonopy, phonon spectrum and thermal properties from given force constants (12 atoms): 4 s on 4 vCPUs (Intel Xeon).", "phonopy, phonon density of states from given force constants (12 atoms): 2 s on 4 vCPUs (Intel Xeon).", "phonopy, phonon dispersion from given force constants (12 atoms): 2 s on 4 vCPUs (Intel Xeon).", "Together these used 2.1 vCPU-hours."]}}